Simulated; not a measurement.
{"formula": "ScHf3Co4", "space_group": "Pmmm", "property": "electric field gradients and quadrupole couplings", "method": {"name": "r²SCAN", "program": "dft", "known_error": "In our tests on 74 crystals, none a known magnet or with a U, 83 quadrupole couplings lay typically 10% from the measured ones, but small ones can be far off, and in four salts with nearly degenerate d orbitals Fe's Mössbauer splittings were mostly 1.6 to 3 times too large."}, "notes": ["The gradients are for atoms at rest. Vzz is the tensor's principal value of largest size. A coupling is the size of eQVzz/h, for the isotope's tabulated quadrupole moment Q (Stone, IAEA, INDC(NDS)-0833, 2021). A site's number counts its element's sites in the structure's order.", "Spin–orbit coupling is left out, which can move the gradients at and beside Hf. In our tests it moved some heavy elements' by next to nothing, and Bi's in Bi₂Se₃ by over half.", "The gradients are those of the magnetic state, whose order, uneven filling of the orbitals or slight distortion can give a site a gradient or an asymmetry that the structure's symmetry forbids. Where it makes a site's atoms differ, the largest is given. An NQR line leaves out the hyperfine field of that order, which would split it.", "The remaining notes are on the crystal's structure and ground state.", "r²SCAN can give a metal moments that are too large, or that the real one lacks, and can choose the wrong order."], "caution": "Some of these results are doubtful; see the notes after them.", "structure": {"cell": {"a": 3.158, "b": 4.473, "c": 8.955}, "sites": [["Sc", "1a", 0, 0, 0], ["Hf", "1c", 0, 0, 0.5], ["Hf", "2r", 0, 0.5, 0.2468], ["Co", "1f", 0.5, 0.5, 0], ["Co", "1h", 0.5, 0.5, 0.5], ["Co", "2s", 0.5, 0, 0.2562]], "relaxed_in": "r²SCAN", "starting_structure": "a calculated one from the Alexandria database"}, "values": {"sites": {"Sc": {"Vzz_1e21_V_per_m2": -0.69, "asymmetry": 0.88, "Vzz_axis": "along b", "isotope": "45Sc", "quadrupole_coupling_size_MHz": 3.66, "highest_NQR_line_MHz": 0.719}, "Hf1": {"Vzz_1e21_V_per_m2": -2.17, "asymmetry": 0.59, "isotope": "177Hf", "quadrupole_coupling_size_MHz": 177, "highest_NQR_line_MHz": 36.5}, "Hf2": {"Vzz_1e21_V_per_m2": -2.13, "asymmetry": 0.07, "isotope": "177Hf", "quadrupole_coupling_size_MHz": 173, "highest_NQR_line_MHz": 37.2}, "Co1": {"Vzz_1e21_V_per_m2": -0.29, "asymmetry": 0.01, "isotope": "59Co", "quadrupole_coupling_size_MHz": 2.93, "highest_NQR_line_MHz": 0.627}, "Co2": {"Vzz_1e21_V_per_m2": -0.64, "asymmetry": 0.05, "isotope": "59Co", "quadrupole_coupling_size_MHz": 6.47, "highest_NQR_line_MHz": 1.39}, "Co3": {"Vzz_1e21_V_per_m2": -0.35, "asymmetry": 0.68, "isotope": "59Co", "quadrupole_coupling_size_MHz": 3.55, "highest_NQR_line_MHz": 0.724}}}, "ground_state": {"method": "r²SCAN", "program": "dft", "energy_above_hull_meV_per_atom": 0, "magnetic_order": "ferromagnetic"}, "notes_on_the_results": {"notes": ["At Hf1, Hf2, Co1, Co2 and Co3, a coarser mesh of k-points may change the gradient by up to a quarter, or by 0.04 × 10²¹ V/m² where it is small.", "Where the asymmetry is near 1, Vzz's sign and axis say little."]}, "run_times": {"this_property": ["r²SCAN single point with electric field gradients, 2 runs (8 atoms, spin-polarised): 71 s (1,400 k-points) and 2.1 min (3,136 k-points) on 16 vCPUs (AMD EPYC)."]}}